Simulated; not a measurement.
{"formula": "BaMnNpO5", "space_group": "C2/c", "property": "orbital make-up of the electronic states", "method": {"name": "r²SCAN+U (U = 1.7 eV on Mn and 1 eV on Np), with Löwdin's projections of the states", "program": "dft", "known_error": "We haven't tested it with a U on an f shell, and without a U another choice of orbitals often changes a share by 10 to 60% of itself, and typically moves a centre by 0.1 eV, or by 0.3 for an early metal's d and 0.7 for a metal's p."}, "notes": ["The DFT code projects the states on free atoms' orbitals, made orthogonal by Löwdin's method, and our own script averages over energy, so counts and shares are approximate.", "A shell's centre is the mean energy of the middle 80% of its filled states, over all its element's atoms, and its marks are the means around their 10% and 90% points. Its count includes its share of the bonds, so a formally empty shell has one too.", "What a shell has below the lowest energy that is counted, as in the 2s bands of N, O and F, is left out, so its count can be short.", "Energies are from the valence-band top, and states are counted down to −12 eV, or −17 for Ba 5p. A shell may have gaps between its marks, so its centre is a mean and needn't be a level. Weight in a distant band can pull a mark far out, and the centre too.", "The U lowers the filled states of the shell that it acts on and raises the empty ones, so these figures depend on its size.", "In reality the 5f states of Np are much changed by spin–orbit coupling and by correlation, which are left out, so their figures are only a rough guide.", "The shares of the highest filled and the lowest empty state are means over any states that are degenerate with them. Those within 0.3 eV can differ, since a flatter band nearby can outweigh that state.", "The rest of the states lies in shells that aren't named, such as most elements' outer s, or in no orbital, as between the atoms. Most metals' empty p shells aren't projected on, so their neighbours' counts and shares take in part of that weight.", "The empty d shell of Ba is projected on for the shares, and not for the counts.", "The d shells of Ba and Np are wide enough to take in part of the neighbours' states, so their weight in the filled states can be too high.", "These states are calculated without spin–orbit coupling, which would split Ba 5p.", "The remaining notes are on the crystal's structure and ground state.", "The ground state's moments on neptunium are the spins alone, without the orbital moments that spin–orbit coupling brings. The real moments on neptunium, and their order, may be quite different, or they may vanish.", "In our tests on oxides, the gap in r²SCAN with a U missed measured ones by 0.5 eV on average, and was about as often too wide as too narrow.", "With spin–orbit coupling a gap in r²SCAN+U is usually too narrow, so it needn't be nearer the real one than the gap without.", "r²SCAN+U can choose the wrong magnetic order, or give one to a crystal that really has none."], "caution": "The crystal's structure or ground state is in some doubt; see the notes after the results.", "values": {"filled_shells": {"Ba 5p": {"electrons_per_atom": 5.9, "centre_eV": -11.3, "lower_mark_eV": -11.5, "upper_mark_eV": -10.3}, "Mn 3d": {"electrons_per_atom": 5.1, "centre_eV": -2.41, "lower_mark_eV": -4.5, "upper_mark_eV": -0.4}, "Np 6d": {"electrons_per_atom": 1.7, "centre_eV": -4.0, "lower_mark_eV": -5.2, "upper_mark_eV": -2.5}, "Np 5f": {"electrons_per_atom": 3.5, "centre_eV": -2.1, "lower_mark_eV": -3.8, "upper_mark_eV": -0.9}, "O 2p": {"electrons_per_atom": 4.8, "centre_eV": -2.93, "lower_mark_eV": -4.6, "upper_mark_eV": -1.3}}, "shares_within_0.3_eV_of_the_valence_band_top_percent": {"O 2p": 47, "Mn 3d": 39, "Np 5f": 8, "Ba 5d": 1, "Np 6d": 1, "the rest": 4}, "shares_within_0.3_eV_of_the_conduction_band_bottom_percent": {"Np 5f": 83, "O 2p": 11, "Mn 3d": 1, "Ba 5d": 1, "the rest": 4}, "shares_of_the_highest_filled_state_percent": {"O 2p": 47, "Mn 3d": 31, "Np 5f": 16, "the rest": 5}, "shares_of_the_lowest_empty_state_percent": {"Np 5f": 88, "O 2p": 6, "the rest": 6}, "other_spins_edge_below_the_valence_band_top_eV": 1.19, "other_spins_edge_above_the_conduction_band_bottom_eV": 0.57, "top_and_bottom_have_opposite_spins": false}, "structure": {"cell": {"a": 7.332, "b": 9.916, "c": 8.077, "beta": 114.51}, "sites": [["Ba", "4e", 0, 0.3289, 0.25], ["Mn", "4e", 0, 0.6906, 0.25], ["Np", "4a", 0, 0, 0], ["O", "4e", 0, 0.063, 0.25], ["O", "8f", 0.0899, 0.195, 0.5903], ["O", "8f", 0.208, 0.4441, 0.9066]], "relaxed_in": "r²SCAN+U (U = 1.7 eV on Mn and 1 eV on Np)", "starting_structure": "a calculated one from the Alexandria database"}, "ground_state": {"method": "r²SCAN+U", "program": "dft", "energy_above_hull_meV_per_atom": 85, "magnetic_order": "ferromagnetic"}, "notes_on_the_results": {"notes": ["The highest energy at which Ba 5p holds most of the states is −11.12 eV, and the next band begins 5.80 eV above that.", "The remaining notes are on the crystal's structure and ground state.", "The gap depends on the magnetic order: on the k-points of the final runs in r²SCAN+U, an order with opposed spins at +10.1 meV per Mn or Np atom has a gap about 0.5 eV wider than the given order's.", "The electrons with a U may settle in several states, and this is the lowest that a search found in this cell."]}, "run_times": {"this_property": ["r²SCAN+U single point with density of states, 2 runs (16 atoms, 100 k-points, 800-point k-mesh for the density of states, spin-polarised): 58 s to 2.2 min each on 16 vCPUs.", "Of these, the runs added for the analysis of the shells (methods run: r²SCAN+U) used 35 vCPU-minutes.", "Of these, the runs added for the analysis of the band edges (methods run: r²SCAN+U) used 15 vCPU-minutes.", "A calculation may also rest on runs that weren't added for it."]}}